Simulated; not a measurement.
{"title": "Diffusion of Mn through NbAl₃, by Al vacancies", "series": ["Guests in NbAl₃, on the Al site", "Mn in intermetallic compounds, on a host atom's site"], "method": "Plane-wave PAW DFT in our DFT code, in a neutral periodic cell of the ideal crystal, of fixed size, at 0 K, with no zero-point energy or spin–orbit coupling. The learned potential PET-OMat-S 1.0 proposed starting structures, and gives none of the values. r²SCAN relaxed them with quicker settings: a 2×2×2 k-mesh, a smearing of 0.2 eV, coarser grids, larger cores for a host's late metals, and plane waves that fade out around 390 eV. r²SCAN's energies are single points at those structures, on a 6×6×5 mesh (interpolated from a coarser one) with that cutoff at 510 eV and a search for lower electronic and magnetic states, and are extrapolated from a smearing of 0.1 eV to none. PBEsol, RPBE and optB86b-vdW gave single points on the coarse mesh, with spin only where r²SCAN has moments and with those structures stretched to each one's own lattice, and take r²SCAN's correction for the mesh.", "search": "The potential found 22 forms and tried 71 paths between them. r²SCAN then made 18 relaxations, screened the saddles that could matter by single points, and made 7 climbing-image elastic bands, from bent starts. No saddle's vibrations were calculated. The search allows one vacancy, within 5.2 Å of the guest, and at most one host atom on a wrong site, so it leaves out clusters of vacancies. This is diffusion through the perfect lattice, while in a real film grain boundaries are often much faster.", "definitions": "The migration barrier is the highest saddle of the lowest path found on which the guest can travel without end, over the defect's lowest form. The pair has to travel as a whole, so the vacancy must also get round the guest, or leave it and come back. A binding energy is positive where the two attract. The activation energies are the highest saddle over the lone guest on its site, with and without the cost of making the vacancy, and hold at low temperature while few guests are paired. But where a vacancy costs less than the binding energy, most guests on these sites are paired in equilibrium, so the one with equilibrium vacancies counts from the pair, and equals the migration barrier. Clusters aren't allowed for. A guest that prefers another sort of site has to pay that difference too. A removed host atom goes to a reservoir at either of two limits. Each is where the host meets that pure element (body-centred cubic Nb; face-centred cubic Al) or, if that comes first, where the other element's vacancies cost nothing. Each method has its own limits, which are named as in r²SCAN. These are outer bounds, which ignore antisites, the host's other compounds and any that the guest would form. A relaxation volume is by how much the defect would swell the crystal at a fixed shape (which the bulk modulus also assumes), and directions are on the conventional cell's three axes.", "known_errors": "Against measurements, the main method's activation energies with equilibrium vacancies, taken at a pure element's chemical potential or midway between the two and not at these records' narrower limits, were 51% off on average (2.25 eV, and at worst 101% too high, for Mo in MoSi₂) for 10 cases in TiC, ZrC, NbC, NiAl, MoSi₂, TiSi₂, CoSi₂ and TiN, and 9 were too high. That misses our mark for the values. The other functionals erred alike. The cell's size and the search's limits explain a part. The rest, which wasn't tested, is probably that real samples are off stoichiometry, and diffuse by clusters of defects or along boundaries. So diffusion in a real film may be many decades faster. The barrier wasn't checked apart from the other terms. In tests, a final mesh 1.6 times as dense moved 9 barriers by 0.01 eV on average (0.4% of their size, and 0.03 eV at most), and 21 vacancies' formation energies by 0.03 eV on average (1.4% of their size, and 0.13 eV at most). Cells of twice the size moved 14 barriers by 0.09 eV on average (3.0% of their size, and 0.39 eV at most), and 12 vacancies' formation energies by 0.07 eV on average (2.3% of their size, and 0.29 eV at most). VASP in our DFT code's place moved 7 barriers by 0.01 eV on average (0.3% of their size, and 0.02 eV at most), and 4 vacancies' formation energies by 0.01 eV on average (0.3% of their size, and 0.02 eV at most). The search can miss a lower path or form. Of 53 routes that a test searched again, twice as hard and with other potentials, 4 ended with a saddle or a resting form over 0.1 eV lower, and 2 with one that much higher, by up to 23% of the barrier. Binding energies are less sure in proportion. The denser mesh moved 7 of them by 0.03 eV on average (9% of their size, and 0.06 eV at most), and the larger cells moved 10 by 0.04 eV (10%, and 0.14 eV at most).", "host": {"name": "NbAl₃", "structure": "TiAl₃ type", "space_group": "I4/mmm (139)", "r²SCAN lattice constants, Å": [3.835, 3.835, 8.579], "r²SCAN bulk modulus, GPa": 136, "supercell": "108 sites, at least 11.5 Å from their images", "formation energy, eV per atom": {"r²SCAN": -0.48, "PBEsol": -0.42, "RPBE": -0.42, "optB86b-vdW": -0.42}, "r²SCAN mean Bader charges, e": {"Nb": -0.59, "Al": 0.19}, "r²SCAN chemical potentials, in eV from the pure elements'": {"Nb-rich": {"Nb": 0.0, "Al": -0.64}, "Al-rich": {"Nb": -1.93, "Al": 0.0}}}, "values": {"migration barrier, eV": {"r²SCAN": 1.19, "PBEsol": 1.23, "RPBE": 1.14, "optB86b-vdW": 1.17}, "vacancy's formation energy, eV": {"against pure Al": {"r²SCAN": 2.42, "PBEsol": 2.29, "RPBE": 2.06, "optB86b-vdW": 2.18}, "Nb-rich": {"r²SCAN": 1.78, "PBEsol": 1.73, "RPBE": 1.5, "optB86b-vdW": 1.62}, "Al-rich": {"r²SCAN": 2.42, "PBEsol": 2.29, "RPBE": 2.06, "optB86b-vdW": 2.18}}, "activation energy with equilibrium vacancies, eV": {"Nb-rich": {"r²SCAN": 3.05, "PBEsol": 3.03, "RPBE": 2.72, "optB86b-vdW": 2.87}, "Al-rich": {"r²SCAN": 3.7, "PBEsol": 3.6, "RPBE": 3.28, "optB86b-vdW": 3.43}}, "binding energy of the lowest pair, eV": {"r²SCAN": -0.08, "PBEsol": -0.07, "RPBE": -0.08, "optB86b-vdW": -0.08}, "activation energy at a fixed concentration of vacancies, eV": {"r²SCAN": 1.27, "PBEsol": 1.3, "RPBE": 1.22, "optB86b-vdW": 1.25}, "the path's highest hop that moves the guest": {"in which": "the guest moves 2.43 Å", "its top over the lowest pair, eV": {"r²SCAN": 1.19, "PBEsol": 1.23, "RPBE": 1.14, "optB86b-vdW": 1.17}}, "directions": "That barrier is for travel within the (0 0 1) plane or any equivalent. A vacancy that goes further than 5.2 Å from the guest wasn't tried, and might open more directions at that barrier.", "migration barrier in all three dimensions (an upper bound), eV": {"r²SCAN": 1.49, "PBEsol": 1.44, "RPBE": 1.35, "optB86b-vdW": 1.37}, "agreement": "r²SCAN, PBEsol, RPBE and optB86b-vdW put the migration barrier from 1.14 to 1.23 eV, a spread of 8% of r²SCAN's value."}, "rates": {"about": "Each is log₁₀ of a rate in s⁻¹, as ν exp(−E/kT) with that functional's energy. ν is 3.1 THz, the frequency in a sine-shaped well of the limiting hop's r²SCAN height, length and mass. That leaves out the entropy and the number of equivalent hops, which can add two or more decades, and an error of 0.1 eV is 0.75 decades at 400 °C.", "one pair's passages over the highest saddle": {"100 °C": {"r²SCAN": -3.6, "PBEsol": -4.1, "RPBE": -2.9, "optB86b-vdW": -3.3}, "400 °C": {"r²SCAN": 3.6, "PBEsol": 3.3, "RPBE": 4.0, "optB86b-vdW": 3.7}, "800 °C": {"r²SCAN": 6.9, "PBEsol": 6.7, "RPBE": 7.1, "optB86b-vdW": 7.0}}}, "the lowest form, in r²SCAN": {"form": "The guest is on a site of Al, 0.01 Å from its centre. Empty site: Al (4.8 Å from the guest).", "guest's nearest atoms' distances, Å": {"Al": [2.69, 2.69, 2.69, 2.71, 2.79, 2.81, 2.81, 2.82], "Nb": [2.87, 2.9, 2.9, 2.9]}, "guest's Bader charge, e": -0.17, "guest's Bader volume, Å³": 15.1, "guest's moment, μB": 3.67, "relaxation volume, Å³": -1.2, "atoms around the guest (x y z from it, Å)": "Al -1.90 1.91 0.00; Al 1.90 1.91 -0.01; Al 1.91 -1.91 0.00; Al -1.90 -1.92 0.05; Al 0.00 -1.89 -2.05; Al 1.90 0.01 2.08; Al -1.89 -0.03 2.08; Al 0.00 1.90 -2.08; Nb 0.03 -1.90 2.14; Nb 0.00 1.94 2.15; Nb -1.93 0.01 -2.16; Nb 1.94 0.00 -2.16"}, "the highest saddle, in r²SCAN": {"on a hop in which": "the guest moves 2.43 Å", "guest's nearest atoms' distances, Å": {"Al": [2.62, 2.63, 2.89, 2.89, 2.91, 2.91], "Nb": [2.69, 2.69]}, "guest's Bader charge, e": 0.17, "guest's Bader volume, Å³": 16.2, "guest's moment, μB": 3.94, "relaxation volume, Å³": 0.0, "atoms around the guest (x y z from it, Å)": "Al -0.93 0.93 2.27; Al 0.94 -0.94 -2.27; Nb -1.00 1.00 -2.28; Nb 1.01 -1.01 2.27; Al -0.87 2.76 0.00; Al -2.76 0.87 0.00; Al 2.77 -0.88 -0.01; Al 0.88 -2.77 -0.01"}, "path": {"about": "Energies here are r²SCAN's with the quicker settings, over form A, which is the lowest with the final ones. These hops can be repeated without end, and each round advances the guest by 1.92 Å along [1 0 0] on average.", "forms": {"A": {"energy, eV": 0.0, "form": "The guest is on a site of Al, 0.01 Å from its centre. Empty site: Al (4.8 Å from the guest)."}, "B": {"energy, eV": 0.42, "form": "The guest is on a site of Al, 0.03 Å from its centre. Empty site: Al (3.8 Å from the guest)."}, "C": {"energy, eV": 0.52, "form": "The guest is on a site of Al, 0.14 Å from its centre. Empty site: Al (2.6 Å from the guest)."}}, "hops": [{"from": "B", "to": "C", "in which": "an atom of Al moves 2.44 Å", "top, eV": 1.08}, {"from": "C", "to": "C", "in which": "the guest moves 2.43 Å", "top, eV": 1.16}, {"from": "C", "to": "B", "in which": "an atom of Al moves 2.44 Å", "top, eV": 1.08}]}, "run_times": ["r²SCAN relaxation of the perfect supercell, in our DFT code (108 atoms): 38 s on 16 vCPUs (AMD EPYC).", "r²SCAN single points at the full cutoff, on the fine mesh with a search for lower electronic states, and on the coarse mesh, in our DFT code, 10 runs (107 to 108 atoms): 24 to 37 s each on one H100.", "single points in PBEsol, RPBE, optB86b-vdW, in our DFT code, 4 runs (107 to 108 atoms): 9 to 98 s each on one H100.", "relaxations of a reference crystal or molecule in each functional, in our DFT code, 8 runs (1 to 4 atoms): 6 to 61 s each on 8 vCPUs (AMD EPYC, AMD EPYC 9755, Intel Xeon).", "a search for forms and paths with the learned potential PET-OMat-S 1.0, which only proposes structures (107 atoms): 380 s on 8 vCPUs (AMD EPYC).", "a stretch of the search for the lowest path, which is many r²SCAN relaxations and elastic bands, in our DFT code (107 atoms): 243 s on one H100.", "a search for single sites' forms with the learned potential PET-OMat-S 1.0, which only proposes structures, 2 runs (107 to 108 atoms): 95 to 276 s each on 4 vCPUs (AMD EPYC, Intel Xeon).", "r²SCAN relaxations of one site, in our DFT code, 2 runs (107 to 108 atoms): 128 to 237 s each on 8 vCPUs (AMD EPYC)."]}